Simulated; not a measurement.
{"formula": "CaLa2Mg", "space_group": "P4/mmm", "property": "optical response and colour of a metal", "method": {"name": "r²SCAN", "program": "dft", "known_error": "In our tests on 21 metals, its reflectance near 633 nm missed the measured one by 4 percentage points in the median, but by 19 to 28 in copper, TiN and AuAl₂, and in an earlier test by 38 in VN."}, "notes": ["The spectrum is that of independent particles, without local fields or spin–orbit coupling. The free electrons' damping isn't calculated, but taken as 0.1 eV. The transitions between bands are smeared by 0.1 eV, and their lifetimes, which would smooth peaks and dips, are left out.", "A reflectance is a flat surface's at normal incidence, and the colour is that of its mirror reflection in daylight. They and ε are means over polarisations. The film is free-standing and has that mean ε, and the sunlight is AM1.5G. The sphere is far smaller than the wavelength, and a value for a range is a mean over photon energy.", "These are the figures of the magnetic order that is given, and can change much with that order. The plasma energy and colour can be far off if the moments are false. r²SCAN misplaces the f levels of La, so the transitions from or to them are unreliable.", "The lowest plasmon is taken as the first energy at which ε₁ rises through zero with an ε₂ under 2, or under 5 if that zero is sharp. The strongest peak of energy loss can lie far higher. Over 8 eV ε₁ often grazes zero, so the plasmon can be many eV wide, and another zero could have counted. Its energy hasn't been tested against measurement."], "caution": "The crystal's structure or ground state is in some doubt; see the notes after the results.", "values": {"polarisation_of_plasmon_and_onset": "across c", "lowest_plasmon_eV": 9.9, "interband_onset_eV": null, "reflectance_percent": {"450 nm": 54, "550 nm": 61, "633 nm": 65, "650 nm": 65}, "permittivity_at_633_nm": {"ε1": -9.7, "ε2": 15}, "interband_ε2": {"0.5 eV": 56, "0.75 eV": 42, "1 eV": 33, "1.25 eV": 31, "1.5 eV": 28, "2 eV": 14, "3 eV": 7.0, "5 eV": 3.1}, "plasmonic_quality_−ε1/ε2_at_633_nm": 0.64, "colour_CIELAB": {"L*": 82, "a*": 2, "b*": 6, "C*": 6}, "sunlight_absorbed_by_an_opaque_piece_percent": 39, "daylight_through_a_10_nm_film_percent": 34, "width_of_hyperbolic_range_eV": null, "absorption_of_a_small_sphere_in_water_um2_per_um3": {"400 to 700 nm": 27, "700 to 1350 nm": 4.9}, "mean_interband_ε2_from_800_to_2500_nm": 37}, "structure": {"cell": {"a": 4.047, "c": 8.833}, "sites": [["Ca", "1a", 0, 0, 0], ["La", "2h", 0.5, 0.5, 0.2889], ["Mg", "1b", 0, 0, 0.5]], "relaxed_in": "r²SCAN", "starting_structure": "a calculated one from the Alexandria database"}, "ground_state": {"method": "r²SCAN", "program": "dft", "energy_above_hull_meV_per_atom": 46, "magnetic_order": "antiferromagnetic"}, "notes_on_the_results": {"notes": ["The free electrons' plasma energy is 2.26 eV (2.4 across c and 1.8 along c). The plasmon is given for light polarised across c, where the crystal conducts best. That polarisation's ε₁ first rises through zero at 0.82 eV, but with an ε₂ of 39 that is too damped to count as a plasmon. The lowest zero that is sharp, or has little loss, is the plasmon at 9.90 eV.", "Up to 8 eV, the mean ε₂ of the transitions between bands has a local peak of 3.7 at 6.2 eV. For light polarised across c, the ε₂ of the transitions between bands is already over 1 at 0.3 eV, the lowest energy that is looked at, so no onset is given. A clear window, in which it stays under 1 just above the plasmon, is looked for only where the plasmon lies under 5 eV.", "At 633 nm, depending on the polarisation, it reflects 66% across c and 63% along c, a contrast of 3 points.", "The absorption of a small sphere of it in water has no strong, clear peak between 0.5 and 5 eV, but rises to 123 μm² per μm³ by 5 eV. The sphere's plasmon needs ε₁ near −3.5 and a small ε₂.", "From 0.3 eV, the lowest energy that is looked at, to 1.46 eV, ε₁ is negative for one polarisation and positive for another. But to count as hyperbolic it has to be larger in size than ε₂ in both, and no such range is 0.05 eV wide. Within that stretch it comes nearest at 0.33 eV, where ε is −12 + 85i across c and 18 + 70i along c.", "The order of its spins splits polarisations that the structure makes alike, so its contrast between polarisations and any hyperbolic range may owe something to that order, and aren't given as values.", "The remaining notes are on the crystal's structure and ground state.", "Only some starts reach its moments, and DFT often gives such a metal moments that the real one lacks, so this one's may not be real."]}, "run_times": {"this_property": ["r²SCAN single point with independent-particle optics (8 atoms, 800 k-points, 200-point k-mesh for the optics, 178 bands, k·p interpolation between the k-points, spin-polarised): 91 s on 16 vCPUs (AMD EPYC)."]}}